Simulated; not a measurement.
{"formula": "Sr4Ca5", "space_group": "I4/mmm", "property": "surface energy and work function", "of": {"face": "(1 0 0)", "termination": "half a plane of Sr2Ca, with 2 Ca at 2.00 Å beneath it as cut"}, "method": {"name": "r²SCAN on a slab", "program": "dft", "known_error": "In our r²SCAN tests on four faces of Fe and Ni, work functions were 0.25 to 1.0 eV too low, and Fe's mean surface energy matched measurement; other magnets' are untested."}, "notes": ["The slab was started in the crystal's magnetic order, and no other was tried at the face.", "The surface stress is rough: in our test on one face of a metal, it went from 0.8 to 1.9 N/m with the mesh and the thickness.", "The cut leaves half of one plane on each side, and a face that ends in a whole plane can have very different values.", "The slab is bare and stoichiometric. A learned potential (PET-OMat) chose its cut and starting positions, from which r²SCAN relaxed it. A reconstruction may have been missed, and no other thickness was tried."], "caution": "The crystal's structure or ground state is in some doubt; see the notes after the results.", "values": {"surface_energy_J_per_m2": 0.49, "work_function_eV": 2.73, "tensile_surface_stress_averaged_over_directions_N_per_m": 0.2, "outer_atoms_move_out_from_slab_middle_A": {"Sr": -0.1, "Ca": -0.16}}, "structure": {"cell": {"a": 12.277, "c": 5.836}, "sites": [["Sr", "8i", 0.3252, 0, 0], ["Ca", "2a", 0, 0, 0], ["Ca", "8h", 0.3367, 0.3367, 0]], "relaxed_in": "r²SCAN", "starting_structure": "a calculated one from the Alexandria database", "slab": {"atoms": 36, "thickness_A": 12.3, "surface_cell": {"a": 11.67, "b": 12.28, "gamma": 90.0}}}, "ground_state": {"method": "r²SCAN", "program": "dft", "energy_above_hull_meV_per_atom": 26, "magnetic_order": "ferromagnetic", "kind_of_order_is_decided_in_this_method": false}, "notes_on_the_results": {"notes": ["The cut breaks 9.8 Sr–Ca (3.99 to 4.14 Å), 8.4 Ca–Ca (4.01 to 4.07 Å) and 7.0 Sr–Sr (4.21 to 4.29 Å) bonds per nm², for the two new faces together.", "Another cut of this face gives 0.49 J/m², as the mean of its two sides.", "The remaining notes are on the crystal's structure and ground state.", "The magnetic order is undecided, since the lowest states are too close to rank with confidence. DFT often gives a metal weak moments that the real one lacks, so this one's may not be real."]}, "run_times": {"this_property": ["The learned potential PET-OMat, first guess at the structure, which DFT may not use (9 atoms): 6 s on 4 vCPUs (Intel Xeon).", "The learned potential PET-OMat, screening and relaxations of candidate slabs, 4 runs (at most 96 atoms): from 21 s (1 face) to 89 s (13 faces) on 16 vCPUs, summing to 3.2 min.", "r²SCAN relaxation in a fixed cell, 6 runs (spin-polarised, cell with vacuum): from 2.7 min (18 atoms, 21 k-points, 4 steps) to 11 min (36 atoms, 12 k-points, 5 steps) on 16 vCPUs (Intel Xeon), summing to 37 min.", "r²SCAN single point, 16 runs: from 45 s (9 atoms, 480 k-points) to 20 min (36 atoms, 20 k-points, spin-polarised, cell with vacuum) on 16 vCPUs, summing to 2.1 h.", "Together these used 44 vCPU-hours.", "These runs were for 5 cuts of its faces together."]}}